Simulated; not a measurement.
{"step": "H in the O vacancy → the vacancy + H on a nearby anion, in a cell of charge +1", "site": "a vacancy of O", "place": "0.0 Å into the amorphous HfO₂ from interface 1, amorphous In₂O₃ under amorphous HfO₂", "stack": "amorphous HfO₂ on amorphous In₂O₃", "series": ["the reactions of one O vacancy (at O113, a vacancy of O) in a stack of amorphous HfO₂ on amorphous In₂O₃, by the reagent", "the step H in the O vacancy → the vacancy + H on a nearby anion, in a cell of charge +1, at the O vacancy of amorphous HfO₂ in a stack of amorphous HfO₂ on amorphous In₂O₃, by its depth at interface 1, amorphous In₂O₃ under amorphous HfO₂"], "model": "The clean cell has 250 atoms and is 11.0 × 11.0 Å in the plane. It repeats 14 Å of amorphous In₂O₃ and 12 Å of amorphous HfO₂, with no vacuum. The periodic stack has 14 Å of amorphous In₂O₃ and 12 Å of amorphous HfO₂, with two abrupt interfaces and no hydrogen. Both glasses were melted and quenched together, with walls to keep their cations from mixing, on the learned potential NEP89, and then annealed on the learned potential PET-MAD, while a restraint kept the layers from polarising along the normal. This one was chosen from 8 that r²SCAN relaxed, by their energies, gaps, built-in fields and odd coordinations. r²SCAN aged it by keeping whichever of 420 local disturbances lowered it without ordering the glass further, and relaxed its atoms and its period at a fixed area. It is one model of many possible local structures.", "method": "Plane-wave PAW DFT in our DFT code, with waves that fade out about a cutoff of 510 eV and end at 561, the one k-point (¼, ¼, ¼) and 0.01 eV of Gaussian smearing. A model of springs sketched routes for this step, with its possible partners and the sides from which they meet. A learned potential followed those, and proposed 4 routes. The meta-GGA r²SCAN took a single point at each one's top, and relaxed the ends of the lowest 3, with all atoms free in a fixed lattice. It ran a climbing-image nudged elastic band of five inner images on 2 of them, and the one with about the lowest top is given, with a preference for the named bonds and for low ends. The screened hybrid HSE06 then relaxed that route's ends and band again. The values in the double range-separated hybrid HISS are single points on HSE06's structures. A charge's periodic images are removed by this study's own solution of Komsa and Pasquarello's model for layered dielectrics. A band edge is the bulk's in the same functional, lined up by the potential in its layer. Every functional's start, top and end were solved with a search for lower electronic states. This is one step at one site of one model, and another mechanism can be lower. The energies have no vibrations, tunnelling or temperature.", "known_errors": "Against 10 measured activation energies of H₂'s reaction with dangling bonds and of the H's loss, with zero-point terms, HSE06 was 0.35 eV off on average (16% of their size). That missed our marks, but beat predicting no change between like cases. The others' mean misses were: HISS 0.36 eV (17%), r²SCAN 0.39 eV (18%). At the Si and Ge of a channel, its barriers counted from H₂ in the gas were on average 0.33 eV too low (21%), and its energies to free an H atom 0.48 eV too high (18%). Some of the measured barriers count from H₂ dissolved in the oxide, which could move that first error by 0.1 eV (6%) either way. Those are all in Si, SiGe, SiC or SiO₂, and no other material's, passivant's or step's energy was checked. In 162 cases drawn at random, a wider search from another seed found a top over 0.1 eV lower in r²SCAN for 11, by up to 1.05 eV (65% of its barrier). In 124 cases, VASP's r²SCAN barrier on the same structures differed by 0.01 eV on average (0.9%).", "notes": ["In HSE06 O89 has left its own site at the end, and lies 0.2 Å from the vacancy's. So the vacancy has moved, and the energies that use the end include that move.", "In HSE06 the program warned that an end may lie above its minimum, which would make the barrier from it too low.", "In HSE06 and r²SCAN an atom over 5 Å away moves by over 0.4 Å between the ends, so the energies may include a change in the stack itself.", "In HSE06 the path passes a well of at least 0.32 eV, so it is more than one step, and only one of its tops was climbed.", "In r²SCAN the path passes a well of at least 0.49 eV, so it is more than one step, and only one of its tops was climbed.", "The two paths differ in whether In1–O225 and In24–O174 change, so some of the functionals' spread may come from that.", "In HSE06, HISS and r²SCAN the end has two electrons in the stack's own bands, or on atoms further from the site. Its energy then may depend on this thin cell, so no barrier or reaction energy uses it."], "conventions": "The reaction energy is the end's less the start's. Each is this route's own local minimum, with the reactants or the products side by side, and their lowest form can lie well under it. Atoms keep their numbers in the clean stack, but for added ones and the site's own H, which follow those, and z runs across the layers. Each near atom is given in one periodic image, so a bond may cross the cell's edge. An IAO charge is an atom's charge in our DFT code's intrinsic atomic orbitals. This thin cell's gap is wider than the bulk's, so it can hold a carrier on atoms that it would leave in a thick layer.", "bonds_in_HSE06": {"broken": ["In1–O225", "In2–O79", "In8–O115", "In8–O239", "In21–H251", "In24–O174", "In38–O89", "O129–Hf147", "Hf139–O250", "Hf156–H251", "Hf166–O197"], "formed": ["In2–O216", "In8–O64", "In17–O57", "In29–O116", "In38–O225", "O89–Hf139", "O89–Hf156", "O129–Hf131", "O250–H251"]}, "barrier_eV": {"HSE06": 2.12, "HISS": 2.35, "r²SCAN": 2.12}, "agreement_of_the_functionals": {"spread_of_the_barrier": "0.23 eV, or 11% of HSE06's barrier"}, "paths": {"HSE06": {"distance_along_it_angstrom": [0.0, 2.18, 3.94, 6.17, 8.16, 10.6, 11.49], "uncorrected_energy_eV": [0.0, 2.16, 0.51, 0.82, 0.42, 0.21, 0.11], "lengths_angstrom": {"In1–O225": [2.28, 2.29, 2.27, 2.3, 2.29, 2.47, 2.69], "In2–O79": [2.37, 3.05, 2.99, 2.97, 2.95, 2.98, 3.01], "In2–O216": [2.91, 2.35, 2.38, 2.4, 2.39, 2.38, 2.36], "In8–O64": [3.26, 2.37, 2.3, 2.32, 2.23, 2.22, 2.21], "In8–O115": [2.21, 2.42, 2.57, 2.54, 2.93, 2.79, 2.78], "In8–O239": [2.43, 3.03, 3.1, 3.08, 3.18, 3.21, 3.24], "In17–O57": [2.97, 2.4, 2.41, 2.33, 2.29, 2.3, 2.34], "In21–H251": [2.09, 2.37, 2.5, 3.17, 4.11, 4.04, 4.11], "In24–O174": [2.36, 2.35, 2.38, 2.33, 2.73, 2.73, 2.78], "In29–O116": [2.92, 3.0, 2.82, 3.05, 2.63, 2.61, 2.48], "In38–O89": [2.07, 2.06, 2.07, 2.13, 2.11, 3.57, 4.02], "In38–O225": [3.12, 2.35, 2.38, 2.37, 2.37, 2.2, 2.18], "O89–Hf139": [4.52, 4.76, 4.6, 4.54, 4.49, 2.94, 2.32], "O89–Hf156": [3.48, 3.64, 3.52, 3.14, 3.12, 2.16, 2.19], "O129–Hf131": [2.95, 3.04, 2.78, 2.98, 2.15, 2.11, 2.1], "O129–Hf147": [2.14, 2.16, 2.23, 2.18, 3.09, 3.14, 3.24], "Hf139–O250": [2.6, 2.73, 2.16, 3.15, 3.08, 3.14, 3.11], "Hf142–H251": [3.08, 2.37, 2.58, 2.61, 3.17, 3.14, 3.09], "Hf156–H251": [2.24, 3.15, 3.97, 4.05, 4.84, 4.7, 4.78], "Hf166–O197": [2.44, 2.42, 2.53, 2.5, 2.91, 2.86, 2.98], "O250–H251": [2.83, 1.28, 1.01, 0.97, 0.99, 1.0, 1.0]}}, "r²SCAN": {"distance_along_it_angstrom": [0.0, 1.46, 2.89, 4.44, 6.12, 7.96, 9.45], "uncorrected_energy_eV": [0.0, 0.0, 2.15, 0.47, 0.96, 0.33, 0.07], "lengths_angstrom": {"In2–O79": [2.42, 2.95, 2.92, 2.88, 2.86, 2.9, 2.88], "In2–O216": [2.75, 2.36, 2.38, 2.41, 2.42, 2.4, 2.39], "In8–O64": [3.33, 2.42, 2.41, 2.35, 2.35, 2.29, 2.26], "In8–O115": [2.22, 2.38, 2.4, 2.49, 2.5, 2.61, 2.65], "In8–O239": [2.38, 2.95, 2.98, 3.04, 3.04, 3.15, 3.2], "In17–O57": [3.02, 2.42, 2.41, 2.41, 2.37, 2.35, 2.38], "In21–H251": [2.05, 2.08, 2.32, 2.5, 3.04, 3.99, 4.1], "In29–O116": [2.84, 2.89, 2.93, 2.79, 2.89, 2.7, 2.44], "In38–O89": [2.08, 2.09, 2.07, 2.08, 2.26, 3.32, 3.98], "In38–O225": [3.15, 2.39, 2.34, 2.36, 2.26, 2.21, 2.2], "O89–Hf139": [4.51, 4.52, 4.74, 4.6, 4.2, 3.18, 2.34], "O89–Hf156": [3.49, 3.53, 3.64, 3.53, 2.74, 2.16, 2.19], "O129–Hf131": [2.87, 2.87, 2.94, 2.77, 2.76, 2.37, 2.12], "O129–Hf147": [2.15, 2.18, 2.17, 2.22, 2.23, 2.57, 3.12], "Hf139–O250": [2.5, 2.57, 2.58, 2.16, 2.91, 3.11, 3.1], "Hf142–H251": [3.1, 3.08, 2.4, 2.58, 2.67, 3.13, 3.1], "Hf156–H251": [2.23, 2.27, 3.1, 3.94, 4.06, 4.64, 4.77], "Hf166–O197": [2.42, 2.37, 2.39, 2.5, 2.43, 2.62, 2.92], "O250–H251": [2.82, 2.82, 1.27, 1.01, 0.98, 1.01, 1.01]}}}, "hydrogen's_vibrations_in_r²SCAN": {"moving_atoms_with_all_others_held": ["H251"], "harmonic_modes_per_cm": {"start": [678, 840, 1186], "top": ["1367i", 868, 1230], "end": [1037, 1304, 2626]}, "zero_point_energy_to_add_eV": {"barrier": {"H": -0.038, "D": -0.027}, "reverse_barrier": {"H": -0.178, "D": -0.126}, "reaction_energy": {"H": 0.14, "D": 0.099}}}, "rates": {"about": "Estimates as (kT/h) exp(−barrier/kT), with any zero-point term above, and with no entropy or tunnelling. They are for atoms that already lie as at that end, so the supply of a reactant isn't in them. A barrier under 0.15 eV has none, nor has a path with no top between its ends, or an end that is held or that lies over a dip. The isotope ratio is from the harmonic partition functions of the modes above. An error of 0.1 eV is a factor of 18 at 125 °C, and of 6 at 400 °C.", "forward at 125 °C": {"log10_per_second": {"HSE06": -13.4, "HISS": -16.3, "r²SCAN": -13.4}, "spread_in_decades": 2.9, "rate_over_that_with_D_for_every_moving_H": 1.5}, "forward at 400 °C": {"log10_per_second": {"HSE06": -2.4, "HISS": -4.2, "r²SCAN": -2.4}, "spread_in_decades": 1.8, "rate_over_that_with_D_for_every_moving_H": 1.5}}, "electrons_in_HSE06": {"gap of amorphous In₂O₃, eV": 2.04, "start": {"iao_charges": {"H251": -0.3, "Hf156": 1.5, "Hf139": 1.6, "In21": 1.13, "Hf142": 1.55, "O250": -0.82}, "localised orbitals over the valence edge of amorphous In₂O₃": [{"eV": 5.15, "spin": "both", "filling": 0.0, "largest_shares": {"Hf142": 0.07, "Hf156": 0.05, "H251": 0.05, "Hf150": 0.02}}]}, "top": {"iao_charges": {"H251": 0.1, "Hf156": 1.48, "Hf139": 1.51, "In21": 0.89, "Hf142": 1.51, "O250": -0.78}, "localised orbitals over the valence edge of amorphous In₂O₃": [{"eV": 1.9, "spin": "both", "filling": 1.0, "largest_shares": {"H251": 0.26, "O250": 0.13, "In21": 0.1, "O220": 0.07}}]}, "end": {"iao_charges": {"H251": 0.36, "Hf156": 1.52, "Hf139": 1.62, "In21": 1.15, "Hf142": 1.55, "O250": -0.77}}}, "ends_in_HSE06": {"start": [{"atom": "H251", "bonds_angstrom": {"In21": 2.087, "Hf156": 2.243, "Hf139": 2.303}, "bond_angles_degrees": [106.6, 124.3, 129.1]}, {"atom": "Hf156", "bonds_angstrom": {"O235": 1.963, "O203": 2.043, "O55": 2.061, "O243": 2.07, "O126": 2.138, "H251": 2.243}}, {"atom": "Hf139", "bonds_angstrom": {"O197": 2.03, "O107": 2.061, "O237": 2.087, "O243": 2.169, "O224": 2.186, "H251": 2.303, "O250": 2.597}}, {"atom": "In21", "bonds_angstrom": {"H251": 2.087, "O225": 2.105, "O130": 2.135, "O220": 2.143, "O104": 2.162, "O89": 2.258}}, {"atom": "Hf142", "bonds_angstrom": {"O89": 2.011, "O116": 2.028, "O55": 2.129, "O250": 2.133, "O245": 2.148, "O231": 2.213}}, {"atom": "O250", "bonds_angstrom": {"Hf142": 2.133, "In29": 2.162, "Hf141": 2.268, "Hf139": 2.597}, "bond_angles_degrees": [87.2, 104.8, 107.9, 116.9, 117.9, 120.9]}], "end": [{"atom": "H251", "bonds_angstrom": {"O250": 1.001}}, {"atom": "Hf156", "bonds_angstrom": {"O235": 1.998, "O203": 2.024, "O55": 2.055, "O243": 2.106, "O126": 2.123, "O89": 2.191}}, {"atom": "Hf139", "bonds_angstrom": {"O197": 1.995, "O237": 2.074, "O243": 2.081, "O107": 2.13, "O224": 2.142, "O89": 2.319}}, {"atom": "In21", "bonds_angstrom": {"O220": 2.04, "O225": 2.051, "O130": 2.093, "O104": 2.103}, "bond_angles_degrees": [84.0, 84.3, 88.8, 109.1, 133.1, 138.0]}, {"atom": "Hf142", "bonds_angstrom": {"O245": 1.969, "O55": 2.032, "O116": 2.059, "O89": 2.09, "O231": 2.334, "O250": 2.444}}, {"atom": "O250", "bonds_angstrom": {"H251": 1.001, "In29": 2.138, "Hf141": 2.216, "Hf142": 2.444}, "bond_angles_degrees": [95.0, 98.1, 98.2, 101.5, 121.6, 146.0]}]}, "near_atoms_in_HSE06_angstrom": {"start": {"H251": [-1.47, 0.14, -0.13], "O250": [1.27, -0.04, 0.56], "Hf139": [-0.36, 1.97, 0.71], "In21": [-1.4, -0.67, -2.05], "Hf142": [0.49, -1.99, 0.95], "O130": [0.66, -0.17, -2.27], "O89": [-0.57, -2.3, -0.73], "O243": [-1.58, 0.93, 2.17], "O107": [0.88, 2.56, -0.82], "In29": [2.51, -0.17, -1.2], "O245": [0.81, -0.93, 2.79], "Hf156": [-2.65, -0.73, 1.56], "O197": [1.32, 2.31, 1.8], "O55": [-1.35, -2.27, 2.0], "Hf141": [2.12, 0.65, 2.55], "O220": [-1.45, 1.34, -2.78], "In12": [0.64, 1.93, -2.85], "O237": [-1.82, 2.93, -0.44], "O116": [2.31, -2.63, 0.35], "O225": [-3.33, -1.47, -2.33], "O126": [-3.32, -2.33, 0.31], "O87": [2.88, 1.2, -2.81], "O203": [-4.31, 0.17, 0.78], "In38": [-1.95, -3.84, -0.85], "O231": [0.96, -3.64, 2.35], "O102": [4.41, 0.64, -0.59], "O201": [4.09, 0.26, 2.22], "In24": [2.23, 4.16, -0.78], "In17": [-4.87, -0.64, -1.09], "O174": [3.84, 3.2, 0.66], "Hf166": [3.1, 3.81, 2.52], "O239": [1.6, -3.72, -4.31], "Hf147": [5.44, 1.85, 1.14], "In1": [-4.63, -3.27, -2.83], "In8": [3.72, -2.55, -4.55], "O129": [5.0, 2.94, 2.92], "O57": [5.41, -1.7, -3.76], "O115": [4.31, -4.28, -3.31], "O64": [5.0, 0.23, -5.69], "Hf131": [-4.84, -5.4, 3.46], "O79": [4.64, -2.99, -6.46], "In2": [3.28, -2.55, -8.35], "O216": [3.3, -1.4, -11.02]}, "top, those over 0.1 Å from the start": {"H251": [0.0, 0.0, 0.0], "O250": [1.21, -0.12, 0.42], "Hf139": [-0.39, 2.08, 0.69], "In21": [-1.29, -0.63, -1.89], "Hf142": [0.49, -2.12, 0.95], "O130": [0.77, -0.17, -2.32], "O89": [-0.41, -2.45, -0.77], "In29": [2.61, -0.18, -1.27], "O225": [-3.06, -1.9, -2.0], "O126": [-3.33, -2.39, 0.49], "In38": [-2.02, -3.72, -0.92], "O102": [4.49, 0.6, -0.64], "In17": [-4.78, -0.75, -1.18], "O239": [1.46, -3.75, -4.22], "In1": [-4.6, -3.42, -2.77], "In8": [4.0, -2.12, -4.5], "O129": [4.96, 2.84, 2.92], "O57": [5.66, -1.55, -3.38], "O115": [4.39, -4.2, -3.32], "O64": [4.81, -0.13, -5.48], "O79": [4.83, -2.97, -6.25], "In2": [3.07, -2.35, -8.66], "O216": [3.16, -1.44, -10.81]}, "end, those over 0.1 Å from the start": {"H251": [1.64, 1.04, 0.12], "O250": [1.97, 0.19, 0.53], "Hf139": [-0.56, 1.98, 0.86], "In21": [-1.29, -0.66, -2.2], "Hf142": [0.45, -1.68, 0.97], "O130": [0.8, -0.59, -2.09], "O89": [-0.86, -0.23, 0.22], "O243": [-1.74, 1.01, 2.28], "O107": [0.93, 2.33, -0.61], "In29": [2.84, -0.55, -1.27], "O245": [0.92, -0.78, 2.66], "Hf156": [-2.56, -0.77, 1.51], "O197": [1.05, 2.13, 2.03], "O55": [-1.25, -2.32, 1.87], "Hf141": [2.33, 0.81, 2.63], "O220": [-1.28, 1.33, -2.65], "In12": [0.81, 1.78, -2.73], "O116": [2.16, -2.47, 0.15], "O225": [-2.79, -2.02, -1.9], "O126": [-3.41, -2.43, 0.51], "O87": [2.92, 1.03, -2.75], "O203": [-4.04, 0.15, 0.49], "In38": [-2.16, -3.86, -0.93], "O231": [0.95, -3.55, 2.28], "O102": [4.63, 0.45, -0.69], "O201": [4.36, 0.33, 2.29], "In24": [2.09, 4.12, -0.76], "In17": [-4.65, -0.93, -1.28], "O174": [3.99, 3.07, 0.98], "Hf166": [3.22, 4.07, 2.68], "O239": [1.45, -3.9, -4.21], "Hf147": [5.56, 1.58, 0.94], "In1": [-4.68, -3.68, -2.84], "In8": [4.1, -2.08, -4.61], "O129": [5.18, 3.66, 3.39], "O57": [5.85, -1.72, -3.43], "O115": [4.4, -4.5, -3.28], "O64": [4.84, -0.18, -5.45], "Hf131": [-4.91, -5.45, 3.56], "O79": [4.86, -3.05, -6.28], "In2": [3.11, -2.42, -8.65], "O216": [3.2, -1.47, -10.81]}}, "other_routes_in_r²SCAN": ["Its end relaxed to the start's bonds, or most of the way.", "Its top lies 0.10 eV over the given one's."], "run_times": ["r²SCAN relaxation in our DFT code (250 atoms): 114 s on 16 vCPUs (AMD EPYC).", "r²SCAN single point with a search for lower states in our DFT code, 4 runs (250 atoms): 163 to 341 s each on 32 vCPUs (AMD EPYC).", "sketches of the reaction's routes from a model of springs: 3 s on 2 vCPUs (AMD EPYC).", "searches for saddles and their ends with a learned potential, and not DFT (250 atoms): 28 s on one shared H100.", "r²SCAN single point in our DFT code, 4 runs (250 atoms): 53 to 83 s each on 16 vCPUs (AMD EPYC, Intel Xeon).", "r²SCAN relaxation of a reaction's end in our DFT code, 6 runs (250 atoms): 146 to 470 s each on 16 vCPUs (AMD EPYC, Intel Xeon).", "r²SCAN elastic band in our DFT code, 2 runs (250 atoms): 1,246 to 1,594 s each on 32 vCPUs (Intel Xeon).", "HSE06 relaxation in our DFT code (250 atoms): 29 s on one H200.", "HSE06 single point with a search for lower states in our DFT code, 2 runs (250 atoms): 55 to 66 s each on one H200.", "HSE06 relaxation of a reaction's end in our DFT code (250 atoms): 19 s on one H100.", "HSE06 relaxation of a reaction's end in our DFT code (250 atoms): 32 s on one H200.", "HSE06 elastic band in our DFT code (250 atoms): 286 s on one H200.", "HSE06 single point with a search for lower states in our DFT code, 2 runs (250 atoms): 62 to 66 s each on one H100.", "HISS single point with a search for lower states in our DFT code (250 atoms): 85 s on one H100.", "HISS single point with a search for lower states in our DFT code, 3 runs (250 atoms): 83 to 96 s each on one H200.", "r²SCAN displacements of hydrogen in our DFT code, 3 runs (250 atoms): 306 to 386 s each on 16 vCPUs (AMD EPYC)."]}